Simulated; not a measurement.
{"formula": "Bi2ScInO6", "space_group": "R3", "property": "second-order optical susceptibility", "method": {"name": "r²SCAN perturbation theory to third order, for the electrons at low frequency with the ions held", "program": "The DFT code, with our own scripts for the figures over directions", "known_error": "In our tests on 17 crystals with gaps over 1.5 eV in r²SCAN, a main entry was typically 15% from the one measured with infrared light and at worst 3 times it, in NaNO₂, and small entries were far rougher."}, "notes": ["The response has local fields but no excitons, and keeps r²SCAN's own gap, which is about 3.9 eV on its k-mesh, though a mesh can miss the band edges.", "d is half of χ⁽²⁾, in Voigt's notation with x along a and z along c. Symmetry, and Kleinman's at low frequency, gives the entries that aren't listed, and all change sign in the inverted crystal.", "A powder's d is Kurtz and Perry's root mean square over orientations, which ignores phase matching. The largest d is a size, without its sign.", "Where a cation has a lone pair, as Pb, Bi and Sn can, r²SCAN can greatly overstate the polar distortion, as it did in PbTiO₃ and Sn₂P₂S₆.", "The tests that give the known error had no compound of Bi.", "The values leave out spin–orbit coupling.", "The remaining notes are on the crystal's structure and ground state.", "With spin–orbit coupling a gap in r²SCAN is usually too narrow, so it needn't be nearer the real one than the gap without."], "structure": {"cell": {"a": 5.806, "c": 14.532}, "sites": [["Bi", "3a", 0, 0, 0], ["Bi", "3a", 0, 0, 0.4999], ["Sc", "3a", 0, 0, 0.2148], ["In", "3a", 0, 0, 0.7156], ["O", "9b", 0.0962, 0.3575, 0.2755], ["O", "9b", 0.0968, 0.7286, 0.777]], "relaxed_in": "r²SCAN", "starting_structure": "a calculated one from the Alexandria database"}, "values": {"powder_d_pm_per_V": 7.37, "largest_d_with_pump_and_harmonic_polarised_alike_pm_per_V": 9.23, "light_polarised_for_that_d": "at θ = 49° from z and φ = −43° from x", "d_pm_per_V": {"d31": -6.4, "d33": -5.57, "d22": -0.87, "d11": 0.73}, "refractive_indices_for_light_polarised": {"across c": 2.34, "along c": 2.265}, "miller_ratio_pm_per_V": 0.089}, "ground_state": {"method": "r²SCAN", "program": "dft", "energy_above_hull_meV_per_atom": 31, "magnetic_order": "none"}, "notes_on_the_results": {"notes": ["Miller's ratio is the powder's d over the cube of the mean linear susceptibility. The run bounds its own numerical error at 0.05 pm/V in an entry of d.", "The remaining notes are on the crystal's structure and ground state.", "Without spin–orbit coupling, a wide gap in r²SCAN of an oxide of Bi is typically within about 10% of the measured edge of absorption."]}, "run_times": {"this_property": ["r²SCAN DFPT Raman tensors and χ⁽²⁾ with their ground state (10 atoms, 3×3×3 k-mesh, 4×4×4 k-mesh for the density and further k-points of its own for the field's response): 61 s on 16 vCPUs (Intel Xeon)."]}}